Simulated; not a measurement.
{"formula": "NbSe3", "space_group": "P2_1/m", "property": "relaxed structure and ground state", "method": {"name": "r²SCAN", "program": "VASP 6.6.1", "in_general": "The crystal is relaxed with density functional theory in VASP, a plane-wave PAW code, using r²SCAN, a meta-GGA functional, with spin. DFT starts from a learned potential's guess (PET-MAD or PET-OMat) where that lies near the starting structure, and from the starting structure too where the guess goes far. A few collinear magnetic orders are tried wherever a moment survives, and the relaxation keeps the starting symmetry unless such an order lowers it. All this is at 0 K, for perfectly ordered crystals, without zero-point energy, spin–orbit coupling, a Hubbard U or long-range dispersion forces. VASP gives the energies, forces and stresses, and our own optimiser moves the atoms and the cell, with the stress corrected for the finite cutoff."}, "values": {"volume_Å3_per_atom": 22.6, "density_g_per_cm3": 6.06, "formation_energy_eV_per_atom": -0.786, "cohesive_energy_eV_per_atom": 4.29, "band_gap_eV": 0.0, "magnetic_order": "none"}, "structure": {"cell": {"a": 10.33, "b": 3.51, "c": 15.835, "beta": 109.12}, "sites": [["Nb", "2e", 0.0332, 0.25, 0.3839], ["Nb", "2e", 0.3384, 0.25, 0.0388], ["Nb", "2e", 0.3839, 0.25, 0.7081], ["Se", "2e", 0.1214, 0.25, 0.5676], ["Se", "2e", 0.4143, 0.25, 0.2219], ["Se", "2e", 0.4605, 0.25, 0.907], ["Se", "2e", 0.5882, 0.25, 0.4087], ["Se", "2e", 0.7611, 0.25, 0.5835], ["Se", "2e", 0.7798, 0.25, 0.2519], ["Se", "2e", 0.8239, 0.25, 0.074], ["Se", "2e", 0.8305, 0.25, 0.926], ["Se", "2e", 0.9356, 0.25, 0.7332]], "relaxed_in": "r²SCAN", "starting_structure": "a measured one from the Crystallography Open Database", "before_relaxation": {"space_group": "P2_1/m", "cell": {"a": 10.009, "b": 3.48, "c": 15.497, "beta": 108.04}, "sites": [["Nb", "2e", 0.0347, 0.25, 0.3815], ["Nb", "2e", 0.3329, 0.25, 0.0387], ["Nb", "2e", 0.3897, 0.25, 0.7059], ["Se", "2e", 0.1244, 0.25, 0.5665], ["Se", "2e", 0.4029, 0.25, 0.2241], ["Se", "2e", 0.4613, 0.25, 0.9054], ["Se", "2e", 0.5775, 0.25, 0.4131], ["Se", "2e", 0.7533, 0.25, 0.5877], ["Se", "2e", 0.7785, 0.25, 0.2512], ["Se", "2e", 0.8312, 0.25, 0.0755], ["Se", "2e", 0.842, 0.25, 0.9246], ["Se", "2e", 0.9355, 0.25, 0.739]]}}, "measured": ["Measured at 145 K: a = 10.009 Å, b = 3.480 Å, c = 15.497 Å and β = 108.04° (Hodeau et al., Journal of Physics C Solid State Physics, 1978; COD 1009037). The relaxed volume is 5.7% larger. In the measured cell, the relaxed fractional coordinates put every atom within 0.15 Å of its measured place."], "notes_on_the_results": {"notes": ["Relaxed NbSe₃: space group P2_1/m, 24 atoms in the primitive cell, 22.60 Å³ per atom, 6.06 g/cm³", "Neighbours: Nb1 and Nb2 have 8 Se at 2.64 to 2.77 Å. Nb3 has 8 Se at 2.63 to 2.98 Å. Se1 and Se3 have 4 Nb at 2.64 to 2.98 Å. Se2 and Se6 have 3 Nb at 2.65 to 2.76 Å and 1 Se at 2.91 to 3.00 Å. Se4 has 2 Nb at 2.63 Å and 2 Se at 2.76 and 2.91 Å. Se5 and Se7 have 2 Se (1 at 2.37 to 2.46 and 1 at 2.76 to 3.00 Å) and 2 Nb at 2.67 Å. Se8 and Se9 have 1 Se at 2.37 to 2.46 Å and 2 Nb at 2.65 to 2.66 Å. The shortest Nb–Nb distance is 3.51 Å.", "The strongest bonds, judged by their lengths, form layers, and the shortest contact between those is Se–Se at 3.56 Å.", "DFT ends in this structure both from the starting structure and from a learned potential's guess.", "Formation energy: −0.786 eV per atom, from bcc Nb (space group Im-3m) and trigonal Se (space group P3_121).", "Magnetism: no moments. No lower state came from starting with parallel spins. The first, coarse run had moments, which died in the relaxation.", "Band gap (r²SCAN): none, so it is a metal. The density of states at the Fermi level, averaged over about 0.1 eV, is 0.16 per eV per atom."]}, "run_times": {"this_calculation": ["The learned potential PET-MAD, first guess at the structure, which DFT may not use (24 atoms): 16 s on 4 vCPUs (AMD EPYC).", "VASP, r²SCAN single point, 2 runs (24 atoms, 12 k-points, spin-polarised, light settings): 7.2 to 9.1 min each on 4 vCPUs (Intel Xeon).", "VASP, r²SCAN single point, 2 runs (24 atoms, 48 k-points, light settings): 4.5 min and 7.9 min (spin-polarised) on 16 vCPUs (AMD EPYC).", "The learned potential PET-OMat, finite-difference Hessian to precondition DFT's relaxation, 6 runs (24 atoms): 10 to 15 s each on 4 vCPUs (AMD EPYC), summing to 81 s.", "VASP, r²SCAN relaxation, 5 runs (24 atoms): from 11 min (84 k-points, 3 steps) to 44 min (36 k-points, spin-polarised, 6 steps) on 32 vCPUs, summing to 2.1 h.", "VASP, r²SCAN relaxation (24 atoms, 18 k-points, spin-polarised, 4 steps): 18 min on 16 vCPUs (Intel Xeon).", "VASP, r²SCAN single point with band energies (24 atoms, 84 k-points, bands at 64 k-points): 18 min on 16 vCPUs (AMD EPYC).", "Together these used 81 vCPU-hours."]}}